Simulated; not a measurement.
{"formula": "Ag2PdO2", "space_group": "Immm", "property": "an insulator's quasiparticle gap, with spin–orbit coupling", "method": {"name": "G₀W₀ with spin–orbit coupling, starting from the crystal as relaxed in r²SCAN", "program": "dft", "run_in": "G₀W₀ with spin–orbit coupling", "as_run": ["G₀W₀ from r²SCAN, by the DFT code, on the structure that r²SCAN relaxed in the DFT code, with the screening's full dependence on frequency and without phonons. Each band edge is then moved as spin–orbit coupling moves it in r²SCAN."], "by_quantity": ["band gap, least direct gap: G₀W₀ from r²SCAN, plus r²SCAN's shift by spin–orbit coupling"], "in_general": "One step of many-body perturbation theory corrects the band edges, usually r²SCAN's. With elements beyond Ni, each then moves as spin–orbit coupling moves it in r²SCAN. Excitons and phonons are left out. On 23 heavy-atom crystals it missed measured gaps by 0.2 eV on average and 0.9 at worst, mostly too wide. Beyond those, CsF's was 0.8 too narrow. Copper's filled d levels make gaps about 1 eV too narrow, probably partly because our basis is incomplete. The DFT code calculates the quasiparticle levels, and r²SCAN's with and without the coupling. Our own scripts extrapolate the first in plane waves and k-points, interpolate them onto the crystal's denser bands, and add the coupling's effect.", "caveats": ["No parameter was fitted to measurement, but r²SCAN is G₀W₀'s usual start here because it came nearest to measured gaps in tests, which may have included this crystal."]}, "notes": ["G₀W₀ from r²SCAN, by the DFT code, on the structure that r²SCAN relaxed in the DFT code, with the screening's full dependence on frequency and without phonons. Each band edge is then moved as spin–orbit coupling moves it in r²SCAN."], "caution": "Some of these results are doubtful; see the notes after them.", "values": {"band_gap_by_G₀W₀_plus_r²SCAN's_shift_by_spin–orbit_coupling_in_eV": 0.89, "least_direct_gap_by_G₀W₀_plus_r²SCAN's_shift_by_spin–orbit_coupling_in_eV": 1.71, "excess_of_the_least_direct_gap_over_the_band_gap_by_G₀W₀_plus_r²SCAN's_shift_by_spin–orbit_coupling_in_eV": 0.82}, "structure": {"cell": {"a": 3.01, "b": 4.554, "c": 9.938}, "sites": [["Ag", "4i", 0, 0, 0.3576], ["Pd", "2a", 0, 0, 0], ["O", "4j", 0.5, 0, 0.1392]], "relaxed_in": "r²SCAN", "starting_structure": "a measured one from the Crystallography Open Database"}, "notes_on_the_results": {"notes": ["Band gap in G₀W₀, with spin–orbit coupling: 0.89 eV, indirect, from the zone-boundary point k = (0.5, 0.5, 0.5) to Γ. The least direct gap is 1.71 eV, at Γ. Here k is in the reciprocal axes of the conventional cell. Without the coupling the band gap is 0.90 eV. The steps and the error that follow are of that gap.", "In r²SCAN, G₀W₀'s two edge states lie 0.26 eV apart. With bare exact exchange in place of r²SCAN's exchange and correlation they would lie 7.3 eV apart, so screening takes back 6.4 eV. The quasiparticles' weights Z are 0.72 at the top and 0.76 at the bottom.", "Convergence: 243 k-points, with the screening and the empty bands cut off at 100 eV, give an unconverged 0.64 eV. Extrapolating the mesh, from 135 and 243 points, changes that by +0.01 eV. Extrapolating the basis, by runs with harder PAW files and cutoffs of up to 400 eV on a coarser mesh, and by a remainder that is fitted to higher cutoffs in small cells, changes it by +0.25 eV. An edge lies between the mesh's points, where the correction is interpolated. The numerical error is about ±0.06 eV, mostly from the basis."], "on_the_method": {"caveats": ["An edge lies between the mesh's points, where the correction is interpolated. The numerical error is about ±0.06 eV, mostly from the basis."], "uncertainty_of_the_calculation": {"band gap": "0.06 eV"}}}, "run_times": {"this_calculation": ["G₀W₀@r²SCAN quasiparticle energies with their ground state, 5 runs (5 atoms): from 5 s (9 k-points, 189 bands, 100 eV screening cutoff) to 4.2 min (9 k-points, 1,271 bands, 400 eV screening cutoff) on 4 vCPUs (AMD EPYC), summing to 8.8 min.", "G₀W₀@r²SCAN quasiparticle energies with their ground state (5 atoms, 243 k-points, 189 bands, 100 eV screening cutoff): 3.8 min on 16 vCPUs (AMD EPYC).", "r²SCAN single point with band energies (5 atoms, 320 k-points, bands at 69 k-points): 5 s on 4 vCPUs (AMD EPYC).", "r²SCAN+SOC single point with band energies (5 atoms, 240 k-points, with a search for the band edges over many further k-points): 15 s on 16 vCPUs (AMD EPYC).", "Together these used 1.7 vCPU-hours."]}}